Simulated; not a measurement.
{"defect": "a vacancy of Ga", "place": "5.8 Å into the Al₀.₂₅Ga₀.₇₅N from interface 1, the metal face, (0001), of Al₀.₂₅Ga₀.₇₅N under Si₃N₄", "stack": "Si₃N₄ on the polar faces of Al₀.₂₅Ga₀.₇₅N", "series": ["the Ga vacancy in a stack of Si₃N₄ on the polar faces of Al₀.₂₅Ga₀.₇₅N, by its depth at interface 1, the metal face, (0001), of Al₀.₂₅Ga₀.₇₅N under Si₃N₄", "the vacancy at site 89 in a stack of Si₃N₄ on the polar faces of Al₀.₂₅Ga₀.₇₅N, and in stacks of the same bonding, by the channel's share of Al"], "model": "The clean cell has 292 atoms and is 11.5 × 11.5 Å in the plane. It repeats 12 Å of Al₀.₂₅Ga₀.₇₅N and 11 Å of amorphous Si₃N₄, with no vacuum. In the plane the Al₀.₂₅Ga₀.₇₅N has r²SCAN's lattice constant of GaN (a = 3.184 Å). About a quarter of each plane's cations are Al, at random, but its band edges are an ordered alloy's. The film is one small network of about 3.0 g/cm³, which stands in for the glass. 10% of its atoms are H, which its band edges and permittivity leave out. Interface 1 has ten Ga–N and three Al–N bonds to the film. Interface 2 has seven N–Si bonds to the film, with three threefold N atoms left unbonded to it. Both faces' bonding was chosen by counting electrons, to fill every bond and to offset the crystal's polarisation. In r²SCAN the highest filled level, which lies mostly on N in the film, is 0.5 eV over the channel's valence edge. The cell has one twofold N atom, five fourfold N atoms and one fivefold Si atom. The cell has the bonds of a model of Si₃N₄ on the polar faces of GaN. That is one of 48 networks that were annealed by switching bonds under a model of springs, with 21 H atoms on chosen sorts of site. The learned potential PET-MAD relaxed the lowest, and r²SCAN chose among eight for a low energy, a clean gap, a small field in the channel and a usual density. The cell was aged until 47 anneals and pushes with PET-MAD proposed nothing that r²SCAN put 0.01 eV lower. r²SCAN then relaxed its atoms and its period. A real interface has many local structures, and this is only one.", "method": "Plane-wave PAW DFT in our DFT code, with waves that fade out about a cutoff of 510 eV and end at 561, the one k-point (¼, ¼, ¼) and 0.01 eV of Gaussian smearing. The meta-GGA r²SCAN and the screened hybrid HSE06 each relaxed all the atoms, at a fixed lattice. The learned potential PET-MAD, which knows no charge, relaxed 86 starts near this site and proposed 32 forms. Rough neutral single points, and then the relaxed states' orbitals, suggested which charges could be stable with the Fermi level between about 0.0 and 4.0 eV on HSE06's scale below. No charge past ±4 was tried, nor past ±2 in a cell that differs from the clean one only by an O atom or an added H. r²SCAN relaxed the likeliest forms, and some that were built by rule, with the charge +4, +3, +2, +1, 0, −1, −2 or −3. In each charge that it held, it also relaxed any new form among the lowest two that another learned potential found from those forms and 32 or more distortions. That search had two rounds, whose starts and forms are counted together, repeats included. The second had more and other distortions, and handed up to twice as many forms to r²SCAN. HSE06 relaxed the lowest of them and further starts, with the charge +4, +3, +2, +1, 0, −1, −2 or −3. Each charge's lowest state was then solved again, in every functional, with a free spin and a search for lower electronic states. A charge counts only if it stays at the defect. Its periodic images are removed by this study's own solution of Komsa and Pasquarello's model, with a Gaussian charge and a fitted dipole between layers of calculated permittivity, lined up at the far atoms. As a check, HSE06 relaxed each state again in a cell of twice the area, without that search. A layer's band edges are calculated apart, in the same functional on a k-mesh, and lined up by the potential at its inner atoms. They are the bulk material's, and lack a thin layer's confinement, though a monolayer's are those of the lone sheet. A crystal's have r²SCAN's shift from spin–orbit coupling, which nothing else has, and a glass's lie in the tails of its bands. No energy has vibrations or temperature.", "known_errors": "Against 10 measured levels of dangling bonds at Si and SiC under SiO₂, HSE06 was 0.58 eV off on average (28% of the gap). That failed our check, as it did no better between like cases than predicting no change. On Si its +1/0 levels were on average 0.31 eV too low (28%), and its 0/−1 levels 0.13 eV too high (12%). On SiC those of a C adatom over a second-layer C, which may not be the measured centre, were 2.01 eV too high (62%). On the hollow site, which was tried afterwards, its +1/0 level was 0.43 eV too low (13%), and its 0/−1 level 0.92 eV too high (28%). Against 46 measured levels of main-group defects in bulk crystals, placed in the middle of such stacks' channels, HSE06 gave a value for 43, and was 0.13 eV off on average (7% of the gap). That missed our marks, but beat predicting no change between like cases. Against 24 measured levels of transition metals placed likewise, HSE06 was 0.18 eV off on average (13% of the gap). That passed our check. Against 9 measured levels in insulators, which are less surely assigned, HSE06 gave a value for 7, and was 0.54 eV off on average (8% of the insulator's calculated gap), mostly too low. That missed our marks, but beat predicting no change between like cases. Against 36 measured valence offsets at insulators, HSE06 was 0.73 eV off on average (36% of their size), mostly too low. That missed our marks, but beat predicting no change between like cases. HSE06's isotropic hyperfine couplings were a median of 22% from 9 measured ones. That missed our marks, but beat predicting no change between like cases. This stack's HSE06 barrier for holes from Al₀.₂₅Ga₀.₇₅N into amorphous Si₃N₄, at its (0001) face, is 0.83 eV (19% of the latter layer's calculated gap) under one laboratory's measurement. This stack's HSE06 barrier for electrons from Al₀.₂₅Ga₀.₇₅N into amorphous Si₃N₄, at its (0001) face, is 0.70 eV (94%) over one laboratory's measurement. At the nitride's K centre (a dangling bond on Si with three N behind it), HSE06 had the neutral's spin on that Si, as measured, at 6 of 6 sites, and the measured negative U at 2 of 6 sites (with no value at 1). The mean of its two levels was 1.22 eV too low (27% of the gap). This is no independent check. A 4×4 k-mesh moved r²SCAN's formation energies of seven defects by up to 0.03 eV (about 1%) in a stack on Si that is 12 Å wide, and a Si vacancy's by 0.18 eV (about 5%) in one of 11 Å. The search for forms had one round unless the method says two, and it can miss a lower one, above all in a glass. After one round, a harder search put some charge over 0.1 eV lower in r²SCAN in 18 of 70 random defects, by 0.55 eV on average (19% of those formation energies) and up to 1.3. After two, a third round did so in 8 of 50 others, by 0.47 eV on average (23% of those formation energies) and up to 1.0. A state with fewer than two unpaired electrons had our DFT code's light search for lower electronic states, and its standard one lowered none of 180 such states. In 139 defects, VASP's r²SCAN levels on the same structures differed by 0.02 eV on average (0.8% of the first layer's HSE06 gap).", "notes": ["In HSE06's charge +4, +3, +2 and +1 a neighbouring N has moved into the vacant site and left its own, which makes another defect. So a level between such a charge and another joins two different defects.", "In HSE06 the valence band of amorphous Si₃N₄ reaches into the gap of Al₀.₂₅Ga₀.₇₅N, to 0.83 eV, so a level or a Fermi level under that lies in that band."], "conventions": "Edges, levels and orbitals count from each functional's own valence edge of Al₀.₂₅Ga₀.₇₅N, where that layer comes nearest to the defect. A formation energy has the Fermi level there, and exchanges atoms with α-Ga. A solid element has its r²SCAN structure, a dense k-mesh, and no spin unless it's Cr, Mn, Fe, Co or Ni. A hybrid's energy for a metal is a doubtful zero, as the program often warned there of an unstable state, and its search lowered Co and Ni by 0.1 to 0.3 eV an atom. Atoms keep their numbers in the clean stack. The near atoms' places count from the defect's centre, with z across the layers. Each is at its periodic image nearest that, so a bond may cross the cell's edge. An IAO charge is an atom's charge in our DFT code's intrinsic atomic orbitals. A distortion includes any shift of whole layers against each other, which so small a cell can exaggerate.", "the_site_in_the_clean_stack_in_HSE06": {"atoms": [{"atom": "Ga89", "bonds_angstrom": ["N 1.940", "N 1.942", "N 1.951", "N 1.964"], "bond_angles_degrees": [108.4, 108.6, 108.6, 109.4, 110.3, 111.4], "iao_charge": 0.85}], "distances_between_its_neighbours_angstrom": [3.15, 3.16, 3.17, 3.18, 3.21, 3.22]}, "band_edges_eV": {"HSE06": {"Al₀.₂₅Ga₀.₇₅N": {"valence": 0.0, "conduction": 3.72}, "amorphous Si₃N₄": {"valence": 0.83, "conduction": 5.27}}, "HISS": {"Al₀.₂₅Ga₀.₇₅N": {"valence": 0.0, "conduction": 4.6}, "amorphous Si₃N₄": {"valence": 0.75, "conduction": 6.03}}, "TASK": {"Al₀.₂₅Ga₀.₇₅N": {"valence": 0.0, "conduction": 3.68}, "amorphous Si₃N₄": {"valence": 0.93, "conduction": 5.44}}, "r²SCAN": {"Al₀.₂₅Ga₀.₇₅N": {"valence": 0.0, "conduction": 2.9}, "amorphous Si₃N₄": {"valence": 0.87, "conduction": 4.43}}, "G₀W₀ from HSE06, in the bulk crystal, on HSE06's scale, with no like correction to the defect's levels": {"known_error": "G₀W₀'s edges aren't shown to be better than the hybrids'. It has no vertex terms or vibrations, its gap of Si is 1.41 eV, or 26% over the 1.12 measured at room temperature, and a start from r²SCAN made seven crystals' gaps 6 to 15% narrower.", "Al₀.₂₅Ga₀.₇₅N": {"valence": -0.83, "conduction": 3.66}}}, "lowest held charges as the Fermi level rises through the gap of Al₀.₂₅Ga₀.₇₅N": {"HSE06": ["+4", "+3", "0", "−1", "−2", "−3"], "HISS": ["+4", "+3", "0", "−1", "−2", "−3"], "TASK": ["+3", "0", "−1", "−2", "−3"], "r²SCAN": ["+3", "0", "−1", "−2", "−3"]}, "charge_transition_levels": [{"charges": "+4/+3", "eV": {"HSE06": 0.01, "HISS": 0.44, "TASK": -0.07}, "against Al₀.₂₅Ga₀.₇₅N": {"in the gap": ["HSE06", "HISS"], "under the valence edge": ["TASK"]}, "in_HSE06": {"both_charges_can_be_the_lowest": true, "mass_weighted_distortion_angstrom_root_u": 1.8, "from the edges of Al₀.₂₅Ga₀.₇₅N, eV": {"over_valence": 0.01, "under_conduction": 3.71}, "from the edges of amorphous Si₃N₄, eV": {"over_valence": -0.81, "under_conduction": 5.26}, "at the fixed atoms of charge +4": {"vertical_level_eV": 0.77, "relaxation_energy_eV": 0.75}, "eV in a cell of twice the area": 0.05}}, {"charges": "+3/+2", "eV": {"HSE06": 1.12, "HISS": 1.45, "TASK": 0.54, "r²SCAN": 0.52}, "against Al₀.₂₅Ga₀.₇₅N": {"in the gap": ["HSE06", "HISS", "TASK", "r²SCAN"]}, "in_HSE06": {"both_charges_can_be_the_lowest": false, "mass_weighted_distortion_angstrom_root_u": 11.3, "note": "The two charges differ in their bonds, so the distortion and any relaxation energy include that rebonding, which may have a barrier.", "from the edges of Al₀.₂₅Ga₀.₇₅N, eV": {"over_valence": 1.12, "under_conduction": 2.6}, "from the edges of amorphous Si₃N₄, eV": {"over_valence": 0.29, "under_conduction": 4.15}, "at the fixed atoms of charge +3": {"vertical_level_eV": 2.18, "relaxation_energy_eV": 1.06}, "at the fixed atoms of charge +2": {"vertical_level_eV": 0.28}, "eV in a cell of twice the area": 1.16}}, {"charges": "+3/0", "eV": {"HSE06": 1.04, "HISS": 1.26, "TASK": 0.3, "r²SCAN": 0.3}, "against Al₀.₂₅Ga₀.₇₅N": {"in the gap": ["HSE06", "HISS", "TASK", "r²SCAN"]}, "in_HSE06": {"both_charges_can_be_the_lowest": true, "mass_weighted_distortion_angstrom_root_u": 11.2, "note": "The two charges differ in their bonds, so the distortion and any relaxation energy include that rebonding, which may have a barrier.", "from the edges of Al₀.₂₅Ga₀.₇₅N, eV": {"over_valence": 1.04, "under_conduction": 2.68}, "from the edges of amorphous Si₃N₄, eV": {"over_valence": 0.21, "under_conduction": 4.23}, "eV in a cell of twice the area": 1.01}}, {"charges": "+2/+1", "eV": {"HSE06": 1.01, "HISS": 1.59, "TASK": 0.54, "r²SCAN": 0.37}, "against Al₀.₂₅Ga₀.₇₅N": {"in the gap": ["HSE06", "HISS", "TASK", "r²SCAN"]}, "in_HSE06": {"both_charges_can_be_the_lowest": false, "mass_weighted_distortion_angstrom_root_u": 11.1, "note": "The two charges differ in their bonds, so the distortion and any relaxation energy include that rebonding, which may have a barrier.", "from the edges of Al₀.₂₅Ga₀.₇₅N, eV": {"over_valence": 1.01, "under_conduction": 2.71}, "from the edges of amorphous Si₃N₄, eV": {"over_valence": 0.18, "under_conduction": 4.26}, "at the fixed atoms of charge +2": {"vertical_level_eV": 2.64, "relaxation_energy_eV": 1.64}, "eV in a cell of twice the area": 0.92}}, {"charges": "+1/0", "eV": {"HSE06": 1.0, "HISS": 0.74, "TASK": -0.19, "r²SCAN": 0.01}, "against Al₀.₂₅Ga₀.₇₅N": {"in the gap": ["HSE06", "HISS", "r²SCAN"], "under the valence edge": ["TASK"]}, "in_HSE06": {"both_charges_can_be_the_lowest": false, "mass_weighted_distortion_angstrom_root_u": 10.7, "note": "The two charges differ in their bonds, so the distortion and any relaxation energy include that rebonding, which may have a barrier.", "from the edges of Al₀.₂₅Ga₀.₇₅N, eV": {"over_valence": 1.0, "under_conduction": 2.72}, "from the edges of amorphous Si₃N₄, eV": {"over_valence": 0.17, "under_conduction": 4.27}, "at the fixed atoms of charge +1": {"vertical_level_eV": 2.82, "relaxation_energy_eV": 1.83}, "eV in a cell of twice the area": 0.96}}, {"charges": "0/−1", "eV": {"HSE06": 1.5, "HISS": 1.95, "TASK": 0.98, "r²SCAN": 1.05}, "against Al₀.₂₅Ga₀.₇₅N": {"in the gap": ["HSE06", "HISS", "TASK", "r²SCAN"]}, "in_HSE06": {"both_charges_can_be_the_lowest": true, "mass_weighted_distortion_angstrom_root_u": 1.9, "from the edges of Al₀.₂₅Ga₀.₇₅N, eV": {"over_valence": 1.5, "under_conduction": 2.22}, "from the edges of amorphous Si₃N₄, eV": {"over_valence": 0.68, "under_conduction": 3.77}, "at the fixed atoms of charge 0": {"vertical_level_eV": 2.04, "relaxation_energy_eV": 0.53}, "at the fixed atoms of charge −1": {"vertical_level_eV": 0.96, "relaxation_energy_eV": 0.54}, "eV in a cell of twice the area": 1.49}}, {"charges": "−1/−2", "eV": {"HSE06": 2.04, "HISS": 2.54, "TASK": 1.55, "r²SCAN": 1.54}, "against Al₀.₂₅Ga₀.₇₅N": {"in the gap": ["HSE06", "HISS", "TASK", "r²SCAN"]}, "in_HSE06": {"both_charges_can_be_the_lowest": true, "mass_weighted_distortion_angstrom_root_u": 1.7, "from the edges of Al₀.₂₅Ga₀.₇₅N, eV": {"over_valence": 2.04, "under_conduction": 1.68}, "from the edges of amorphous Si₃N₄, eV": {"over_valence": 1.21, "under_conduction": 3.23}, "at the fixed atoms of charge −1": {"vertical_level_eV": 2.64, "relaxation_energy_eV": 0.6}, "at the fixed atoms of charge −2": {"vertical_level_eV": 1.48, "relaxation_energy_eV": 0.56}, "eV in a cell of twice the area": 2.09}}, {"charges": "−2/−3", "eV": {"HSE06": 2.42, "HISS": 2.93, "TASK": 1.95, "r²SCAN": 1.93}, "against Al₀.₂₅Ga₀.₇₅N": {"in the gap": ["HSE06", "HISS", "TASK", "r²SCAN"]}, "in_HSE06": {"both_charges_can_be_the_lowest": true, "mass_weighted_distortion_angstrom_root_u": 1.9, "from the edges of Al₀.₂₅Ga₀.₇₅N, eV": {"over_valence": 2.42, "under_conduction": 1.3}, "from the edges of amorphous Si₃N₄, eV": {"over_valence": 1.59, "under_conduction": 2.85}, "at the fixed atoms of charge −2": {"vertical_level_eV": 3.16, "relaxation_energy_eV": 0.74}, "at the fixed atoms of charge −3": {"vertical_level_eV": 1.83, "relaxation_energy_eV": 0.59}, "eV in a cell of twice the area": 2.44}}], "U = E(q+1) + E(q−1) − 2E(q), in eV, by q": {"+3": {"HSE06": 1.11, "HISS": 1.01, "TASK": 0.6}, "+2": {"HSE06": -0.11, "HISS": 0.15, "TASK": 0.0, "r²SCAN": -0.15}, "+1": {"HSE06": -0.01, "HISS": -0.85, "TASK": -0.72, "r²SCAN": -0.36}, "0": {"HSE06": 0.51, "HISS": 1.21, "TASK": 1.17, "r²SCAN": 1.04}, "−1": {"HSE06": 0.54, "HISS": 0.59, "TASK": 0.57, "r²SCAN": 0.49}, "−2": {"HSE06": 0.38, "HISS": 0.39, "TASK": 0.4, "r²SCAN": 0.39}}, "charge_states": [{"charge": "+4", "formation_energy_eV": {"HSE06": 4.63, "HISS": 3.69}, "in_HSE06": {"net_spin_moment_mu_B": 1, "atoms": [{"atom": "N75", "bonds_angstrom": {"N73": 1.384, "Ga90": 2.06, "Ga82": 2.061, "Ga60": 2.14}, "bond_angles_degrees": [97.7, 102.5, 103.3, 107.2, 120.8, 122.8], "iao_charge": -0.51, "iao_charge_in_the_clean_stack": -0.85}, {"atom": "N104", "bonds_angstrom": {"N73": 1.263, "Ga118": 2.098, "Ga120": 2.129}, "bond_angles_degrees": [108.8, 115.0, 120.9], "iao_charge": -0.35, "iao_charge_in_the_clean_stack": -0.85}, {"atom": "N73", "bonds_angstrom": {"N104": 1.263, "N75": 1.384}, "bond_angles_degrees": [120.9], "iao_charge": 0.07, "iao_charge_in_the_clean_stack": -0.86}, {"atom": "N63", "bonds_angstrom": {"Al88": 1.884, "Al81": 1.897, "Ga48": 1.944}, "bond_angles_degrees": [111.6, 114.4, 121.1], "iao_charge": -0.69, "iao_charge_in_the_clean_stack": -0.96}, {"atom": "Ga58", "bonds_angstrom": {"N44": 1.873, "N41": 1.88, "N42": 1.883}, "bond_angles_degrees": [117.4, 119.5, 120.9], "iao_charge": 0.91, "iao_charge_in_the_clean_stack": 0.85}, {"atom": "Ga86", "bonds_angstrom": {"N68": 1.858, "N101": 1.865, "N70": 1.865}, "bond_angles_degrees": [115.2, 116.4, 122.6], "iao_charge": 0.9, "iao_charge_in_the_clean_stack": 0.85}, {"atom": "Ga87", "bonds_angstrom": {"N102": 1.864, "N74": 1.865, "N71": 1.868}, "bond_angles_degrees": [115.1, 116.2, 121.9], "iao_charge": 0.9, "iao_charge_in_the_clean_stack": 0.86}, {"atom": "Ga108", "bonds_angstrom": {"N123": 1.857, "N96": 1.866, "N103": 1.885}, "bond_angles_degrees": [114.8, 115.9, 119.7], "iao_charge": 0.89, "iao_charge_in_the_clean_stack": 0.85}], "distances_across_the_defect_angstrom": {"N104–N73": 1.26, "N75–N73": 1.38, "N75–N104": 2.3, "N73–N63": 2.94, "N75–N63": 3.37, "N104–N63": 3.37}, "new_bonds_angstrom": {"N73–N75": 1.38, "N73–N104": 1.26}, "broken_bonds_angstrom": {"Ga58–N73": 3.72, "N73–Ga86": 3.84, "N73–Ga87": 3.15, "N104–Ga108": 2.82}, "largest_move_of_a_host_atom_angstrom": {"within 5 Å": 2.01, "beyond": 0.12}, "hirshfeld_spins": {"N63": 0.73}, "hyperfine_couplings_MHz": [{"atom": "Ga48", "isotope": "Ga-69", "isotropic": -101.2, "principal_values": [-107.7, -103.1, -92.8]}, {"atom": "N63", "isotope": "N-14", "isotropic": 27.7, "principal_values": [-10.9, -10.2, 104.1]}, {"atom": "Al88", "isotope": "Al-27", "isotropic": -31.3, "principal_values": [-33.0, -32.1, -28.9]}, {"atom": "Al81", "isotope": "Al-27", "isotropic": -30.3, "principal_values": [-32.2, -31.1, -27.7]}], "localised_orbitals": [{"eV": 0.6, "spin": "down", "filling": 0.0, "share_on_the_near_atoms": 0.83, "largest_shares": {"N63": 0.66}}, {"eV": 1.57, "spin": "up", "filling": 0.0, "share_on_the_near_atoms": 0.77, "largest_shares": {"N73": 0.27, "N104": 0.18, "Ga87": 0.08, "N75": 0.06}}, {"eV": 1.59, "spin": "down", "filling": 0.0, "share_on_the_near_atoms": 0.76, "largest_shares": {"N73": 0.25, "N104": 0.16, "Ga87": 0.08, "N75": 0.06}}], "included_correction_for_periodic_images_eV": 1.65, "near_atoms_angstrom": {"N73": [-0.32, 0.58, 0.22], "N104": [-0.21, 0.42, 1.47], "N75": [0.33, 1.62, -0.42], "N63": [1.53, -1.52, -0.67], "Ga118": [-1.85, -0.49, 2.4], "Ga60": [0.39, 1.71, -2.56], "Ga82": [2.22, 2.25, 0.1], "Ga48": [1.34, -1.31, -2.6], "N44": [0.0, -0.06, -3.23], "Al81": [3.16, -0.79, -0.04], "Ga90": [-0.98, 3.12, 0.08], "Al88": [0.88, -3.16, -0.01], "Ga108": [1.56, -1.48, 2.56], "Ga120": [0.49, 2.01, 2.71], "Ga58": [-1.8, -0.55, -3.0], "Ga86": [-2.32, -2.69, 0.03], "Ga87": [-3.43, 1.06, 0.08], "N96": [3.13, -0.76, 1.84], "N101": [-2.27, -2.3, 1.85], "N103": [0.88, -3.1, 1.87], "N70": [-0.85, -3.6, -0.66], "N102": [-3.2, 0.79, 1.91], "N74": [-2.71, 2.63, -0.62], "N42": [-3.17, 0.73, -3.07], "N41": [-2.29, -2.36, -3.18], "N123": [1.35, -1.22, 4.38], "N68": [-4.02, -2.83, -0.7], "N71": [-4.95, 0.26, -0.65]}}, "change of HSE06's formation energy in a cell of twice the area, eV": 0.04}, {"charge": "+3", "formation_energy_eV": {"HSE06": 4.65, "HISS": 4.13, "r²SCAN": 6.48}, "in_HSE06": {"net_spin_moment_mu_B": 0, "atoms": [{"atom": "N75", "bonds_angstrom": {"N73": 1.385, "Ga90": 2.041, "Ga82": 2.058, "Ga60": 2.138}, "bond_angles_degrees": [96.6, 101.8, 103.9, 108.3, 120.7, 123.4], "iao_charge": -0.5, "iao_charge_in_the_clean_stack": -0.85}, {"atom": "N104", "bonds_angstrom": {"N73": 1.262, "Ga118": 2.069, "Ga120": 2.106}, "bond_angles_degrees": [110.3, 114.3, 120.6], "iao_charge": -0.36, "iao_charge_in_the_clean_stack": -0.85}, {"atom": "N73", "bonds_angstrom": {"N104": 1.262, "N75": 1.385}, "bond_angles_degrees": [120.7], "iao_charge": 0.09, "iao_charge_in_the_clean_stack": -0.86}, {"atom": "N63", "bonds_angstrom": {"Al88": 1.804, "Al81": 1.819, "Ga48": 1.868}, "bond_angles_degrees": [108.1, 110.8, 118.3], "iao_charge": -1.07, "iao_charge_in_the_clean_stack": -0.96}, {"atom": "Ga58", "bonds_angstrom": {"N44": 1.867, "N41": 1.884, "N42": 1.89}, "bond_angles_degrees": [116.5, 119.7, 121.1], "iao_charge": 0.91, "iao_charge_in_the_clean_stack": 0.85}, {"atom": "Ga86", "bonds_angstrom": {"N70": 1.861, "N68": 1.861, "N101": 1.869}, "bond_angles_degrees": [114.3, 116.8, 122.7], "iao_charge": 0.9, "iao_charge_in_the_clean_stack": 0.85}, {"atom": "Ga87", "bonds_angstrom": {"N74": 1.864, "N102": 1.866, "N71": 1.866}, "bond_angles_degrees": [114.7, 116.1, 121.7], "iao_charge": 0.9, "iao_charge_in_the_clean_stack": 0.86}, {"atom": "Ga108", "bonds_angstrom": {"N96": 1.863, "N123": 1.878, "N103": 1.883}, "bond_angles_degrees": [113.5, 114.6, 120.6], "iao_charge": 0.9, "iao_charge_in_the_clean_stack": 0.85}], "distances_across_the_defect_angstrom": {"N104–N73": 1.26, "N75–N73": 1.39, "N75–N104": 2.3, "N73–N63": 2.86, "N75–N63": 3.27, "N104–N63": 3.28}, "new_bonds_angstrom": {"N73–N75": 1.39, "N73–N104": 1.26}, "broken_bonds_angstrom": {"Ga58–N73": 3.7, "N73–Ga86": 3.83, "N73–Ga87": 3.09, "N104–Ga108": 2.82}, "largest_move_of_a_host_atom_angstrom": {"within 5 Å": 2.0, "beyond": 0.1}, "localised_orbitals": [{"eV": -0.5, "spin": "both", "filling": 1.0, "share_on_the_near_atoms": 0.59, "largest_shares": {"N63": 0.46}}, {"eV": 1.99, "spin": "both", "filling": 0.0, "share_on_the_near_atoms": 0.73, "largest_shares": {"N73": 0.23, "N104": 0.14, "Ga87": 0.1, "Ga86": 0.06}}, {"eV": 2.23, "spin": "both", "filling": 0.0, "share_on_the_near_atoms": 0.68, "largest_shares": {"N73": 0.16, "Ga86": 0.14, "Ga58": 0.1, "N104": 0.09}}], "included_correction_for_periodic_images_eV": 0.9, "near_atoms_angstrom": {"N73": [-0.36, 0.61, 0.24], "N104": [-0.24, 0.45, 1.49], "N75": [0.31, 1.63, -0.41], "N63": [1.44, -1.44, -0.61], "Ga118": [-1.85, -0.48, 2.39], "Ga60": [0.39, 1.69, -2.55], "Ga48": [1.35, -1.32, -2.47], "Ga82": [2.22, 2.22, 0.09], "Al81": [3.07, -0.83, -0.08], "Al88": [0.92, -3.07, -0.04], "N44": [0.01, -0.07, -3.22], "Ga90": [-0.98, 3.13, 0.08], "Ga108": [1.56, -1.47, 2.51], "Ga120": [0.49, 2.0, 2.7], "Ga58": [-1.78, -0.56, -2.97], "Ga86": [-2.3, -2.69, 0.03], "Ga87": [-3.42, 1.06, 0.08], "N101": [-2.26, -2.3, 1.85], "N96": [3.14, -0.76, 1.84], "N103": [0.89, -3.11, 1.87], "N70": [-0.84, -3.61, -0.66], "N102": [-3.21, 0.8, 1.91], "N74": [-2.72, 2.64, -0.62], "N42": [-3.16, 0.73, -3.06], "N41": [-2.29, -2.36, -3.17], "N123": [1.35, -1.21, 4.36], "N68": [-4.01, -2.83, -0.7], "N71": [-4.94, 0.26, -0.65]}}, "change of HSE06's formation energy in a cell of twice the area, eV": 0.07, "higher_forms_without_the_electronic_search": {"HSE06": [{"eV_higher": 0.12, "net_spin_moment_mu_B": 0, "new_bonds_angstrom": {"N73–N104": 1.33, "N75–N104": 1.32}, "broken_bonds_angstrom": {"N104–Ga108": 3.87, "N104–Ga118": 3.21, "N104–Ga120": 3.62}}], "r²SCAN": [{"eV_higher": 0.04, "net_spin_moment_mu_B": 0, "new_bonds_angstrom": {"N73–N104": 1.37, "N75–N104": 1.36}, "broken_bonds_angstrom": {"N104–Ga108": 3.76, "N104–Ga118": 3.21, "N104–Ga120": 3.61}}, {"eV_higher": 0.21, "net_spin_moment_mu_B": 0, "new_bonds_angstrom": {"N73–N104": 1.18}, "broken_bonds_angstrom": {"N73–Ga87": 2.41, "N104–Ga108": 3.55, "N104–Ga118": 3.02, "N104–Ga120": 3.81}}, {"eV_higher": 0.43, "net_spin_moment_mu_B": 0, "new_bonds_angstrom": {"N63–N73": 1.64, "N73–N75": 1.54, "N73–N104": 1.54}, "broken_bonds_angstrom": {"Ga58–N73": 3.62, "N73–Ga86": 3.67, "N73–Ga87": 3.65}}]}}, {"charge": "+2", "formation_energy_eV": {"HSE06": 5.77, "HISS": 5.57, "r²SCAN": 7.0}, "in_HSE06": {"net_spin_moment_mu_B": 1, "atoms": [{"atom": "N75", "bonds_angstrom": {"N104": 1.444, "Ga90": 1.996, "Ga60": 2.059, "Ga82": 2.155}, "bond_angles_degrees": [98.4, 101.7, 103.2, 107.4, 119.7, 124.1], "iao_charge": -0.51, "iao_charge_in_the_clean_stack": -0.85}, {"atom": "N104", "bonds_angstrom": {"N73": 1.434, "N75": 1.444}, "bond_angles_degrees": [117.8], "iao_charge": -0.06, "iao_charge_in_the_clean_stack": -0.85}, {"atom": "N73", "bonds_angstrom": {"N104": 1.434, "Ga58": 2.014, "Ga87": 2.018, "Ga86": 2.14}, "bond_angles_degrees": [96.8, 103.9, 104.5, 106.3, 119.4, 124.1], "iao_charge": -0.52, "iao_charge_in_the_clean_stack": -0.86}, {"atom": "N63", "bonds_angstrom": {"Al88": 1.803, "Al81": 1.81, "Ga48": 1.88}, "bond_angles_degrees": [108.3, 111.4, 119.9], "iao_charge": -1.05, "iao_charge_in_the_clean_stack": -0.96}, {"atom": "Ga108", "bonds_angstrom": {"N96": 1.855, "N103": 1.87, "N123": 1.888}, "bond_angles_degrees": [113.2, 115.1, 122.5], "iao_charge": 0.9, "iao_charge_in_the_clean_stack": 0.85}, {"atom": "Ga118", "bonds_angstrom": {"N133": 1.856, "N102": 1.863, "N101": 1.869}, "bond_angles_degrees": [113.6, 114.3, 121.3], "iao_charge": 0.89, "iao_charge_in_the_clean_stack": 0.85}, {"atom": "Ga120", "bonds_angstrom": {"N97": 1.875, "N105": 1.879, "N135": 1.9}, "bond_angles_degrees": [116.2, 119.8, 120.2], "iao_charge": 0.9, "iao_charge_in_the_clean_stack": 0.85}], "distances_across_the_defect_angstrom": {"N104–N73": 1.43, "N75–N104": 1.44, "N75–N73": 2.47, "N104–N63": 2.78, "N75–N63": 3.26, "N73–N63": 3.3}, "new_bonds_angstrom": {"N73–N104": 1.43, "N75–N104": 1.44}, "broken_bonds_angstrom": {"N104–Ga108": 3.72, "N104–Ga118": 3.08, "N104–Ga120": 3.51}, "largest_move_of_a_host_atom_angstrom": {"within 5 Å": 1.97, "beyond": 0.12}, "hirshfeld_spins": {"N104": 0.6}, "hyperfine_couplings_MHz": [{"atom": "Ga87", "isotope": "Ga-69", "isotropic": 186.4, "principal_values": [173.7, 174.9, 210.6]}, {"atom": "Ga90", "isotope": "Ga-69", "isotropic": 173.4, "principal_values": [161.0, 162.1, 197.2]}, {"atom": "N104", "isotope": "N-14", "isotropic": 59.9, "principal_values": [20.5, 20.9, 138.1]}, {"atom": "N63", "isotope": "N-14", "isotropic": 7.3, "principal_values": [5.3, 5.3, 11.3]}], "localised_orbitals": [{"eV": -0.24, "spin": "up", "filling": 1.0, "share_on_the_near_atoms": 0.59, "largest_shares": {"N63": 0.28, "N104": 0.09, "N75": 0.06, "N73": 0.06}}, {"eV": 0.0, "spin": "down", "filling": 1.0, "share_on_the_near_atoms": 0.61, "largest_shares": {"N63": 0.45}}, {"eV": 0.38, "spin": "up", "filling": 1.0, "share_on_the_near_atoms": 0.63, "largest_shares": {"N63": 0.2, "N104": 0.2, "N5": 0.11, "N75": 0.07}}, {"eV": 2.43, "spin": "up", "filling": 0.0, "share_on_the_near_atoms": 0.56, "largest_shares": {"Ga120": 0.16, "Ga108": 0.16, "Ga118": 0.15, "N104": 0.06}}, {"eV": 2.45, "spin": "down", "filling": 0.0, "share_on_the_near_atoms": 0.57, "largest_shares": {"Ga120": 0.16, "Ga118": 0.15, "Ga108": 0.15, "N104": 0.07}}, {"eV": 3.19, "spin": "down", "filling": 0.0, "share_on_the_near_atoms": 0.85, "largest_shares": {"N104": 0.48, "N75": 0.08, "N73": 0.07}}], "included_correction_for_periodic_images_eV": 0.3, "near_atoms_angstrom": {"N104": [-0.49, 0.36, 0.06], "N75": [0.13, 1.5, -0.58], "N73": [-1.6, -0.27, -0.6], "N63": [1.47, -1.48, -0.61], "Ga82": [2.1, 2.12, 0.02], "Ga86": [-2.13, -2.27, -0.08], "Ga48": [1.35, -1.31, -2.48], "Ga60": [0.37, 1.67, -2.62], "Ga58": [-1.73, -0.5, -2.6], "Ga90": [-0.98, 3.04, 0.02], "Al81": [3.09, -0.85, -0.09], "Al88": [0.92, -3.1, -0.06], "N44": [0.02, -0.09, -3.28], "Ga87": [-3.19, 0.85, -0.06], "Ga108": [1.58, -1.53, 2.5], "Ga118": [-2.11, -0.57, 2.52], "Ga120": [0.51, 2.21, 2.87], "N97": [2.17, 2.27, 2.0], "N96": [3.15, -0.79, 1.83], "N101": [-2.26, -2.31, 1.86], "N105": [-0.93, 3.04, 1.99], "N103": [0.89, -3.15, 1.87], "N102": [-3.22, 0.8, 1.9], "N133": [-1.74, -0.46, 4.33], "N123": [1.34, -1.22, 4.35], "N135": [0.44, 1.93, 4.75]}}, "change of HSE06's formation energy in a cell of twice the area, eV": 0.11, "higher_forms_without_the_electronic_search": {"HSE06": [{"eV_higher": 0.08, "net_spin_moment_mu_B": 1, "new_bonds_angstrom": {"N73–N75": 1.39, "N75–N104": 1.25}, "broken_bonds_angstrom": {"Ga60–N75": 3.61, "N75–Ga82": 3.7, "N75–Ga90": 3.41, "N104–Ga120": 3.07}}], "r²SCAN": [{"eV_higher": 0.21, "net_spin_moment_mu_B": 1, "new_bonds_angstrom": {"N73–N104": 1.38, "N75–N104": 1.37}, "broken_bonds_angstrom": {"N104–Ga108": 3.57, "N104–Ga118": 3.1, "N104–Ga120": 3.45}}, {"eV_higher": 0.26, "net_spin_moment_mu_B": 1, "new_bonds_angstrom": {"N73–N104": 1.19}, "broken_bonds_angstrom": {"N73–Ga87": 2.36, "N104–Ga108": 3.42, "N104–Ga118": 2.84, "N104–Ga120": 3.71}}]}}, {"charge": "+1", "formation_energy_eV": {"HSE06": 6.77, "HISS": 7.16, "r²SCAN": 7.37}, "in_HSE06": {"net_spin_moment_mu_B": 0, "atoms": [{"atom": "N75", "bonds_angstrom": {"N73": 1.37, "Ga82": 2.029, "Ga90": 2.066, "Ga60": 2.16}, "bond_angles_degrees": [101.1, 101.3, 103.0, 110.6, 118.5, 120.7], "iao_charge": -0.5, "iao_charge_in_the_clean_stack": -0.85}, {"atom": "N104", "bonds_angstrom": {"N73": 1.284, "Ga120": 2.038, "Ga118": 2.119}, "bond_angles_degrees": [111.2, 112.2, 118.9], "iao_charge": -0.4, "iao_charge_in_the_clean_stack": -0.85}, {"atom": "N73", "bonds_angstrom": {"N104": 1.284, "N75": 1.37}, "bond_angles_degrees": [121.5], "iao_charge": 0.1, "iao_charge_in_the_clean_stack": -0.86}, {"atom": "N63", "bonds_angstrom": {"Al88": 1.806, "Al81": 1.817, "Ga48": 1.867}, "bond_angles_degrees": [108.9, 109.5, 120.2], "iao_charge": -1.06, "iao_charge_in_the_clean_stack": -0.96}, {"atom": "Ga58", "bonds_angstrom": {"N42": 1.97, "N41": 1.973, "N44": 1.982, "Ga86": 2.795}, "bond_angles_degrees": [76.0, 107.1, 108.2, 108.3, 123.8, 124.3], "iao_charge": 0.65, "iao_charge_in_the_clean_stack": 0.85}, {"atom": "Ga86", "bonds_angstrom": {"N68": 1.95, "N101": 1.965, "N70": 1.97, "Ga58": 2.795}, "bond_angles_degrees": [95.3, 95.4, 104.1, 105.5, 110.6, 143.9], "iao_charge": 0.65, "iao_charge_in_the_clean_stack": 0.85}, {"atom": "Ga87", "bonds_angstrom": {"N71": 1.932, "N102": 1.951, "N74": 1.953}, "bond_angles_degrees": [103.4, 107.3, 112.2], "iao_charge": 0.71, "iao_charge_in_the_clean_stack": 0.86}, {"atom": "Ga108", "bonds_angstrom": {"N96": 1.871, "N103": 1.891, "N123": 1.9}, "bond_angles_degrees": [110.9, 112.5, 119.5], "iao_charge": 0.9, "iao_charge_in_the_clean_stack": 0.85}], "distances_across_the_defect_angstrom": {"N104–N73": 1.28, "N75–N73": 1.37, "N75–N104": 2.32, "N73–N63": 2.73, "N104–N63": 3.24, "N75–N63": 3.26}, "new_bonds_angstrom": {"Ga58–Ga86": 2.8, "N73–N75": 1.37, "N73–N104": 1.28}, "broken_bonds_angstrom": {"Ga58–N73": 3.39, "N73–Ga86": 3.52, "N73–Ga87": 3.02, "N104–Ga108": 2.57}, "largest_move_of_a_host_atom_angstrom": {"within 5 Å": 2.14, "beyond": 0.14}, "localised_orbitals": [{"eV": 0.14, "spin": "both", "filling": 1.0, "share_on_the_near_atoms": 0.54, "largest_shares": {"N63": 0.37, "N7": 0.07}}, {"eV": 0.41, "spin": "both", "filling": 1.0, "share_on_the_near_atoms": 0.36, "largest_shares": {"N5": 0.26, "N63": 0.12, "N73": 0.05, "Ga58": 0.04}}, {"eV": 2.63, "spin": "both", "filling": 0.0, "share_on_the_near_atoms": 0.82, "largest_shares": {"N73": 0.34, "N104": 0.17, "N75": 0.08, "Ga108": 0.08}}], "included_correction_for_periodic_images_eV": 0.09, "near_atoms_angstrom": {"N73": [-0.17, 0.56, 0.3], "N104": [-0.08, 0.42, 1.57], "N75": [0.39, 1.63, -0.34], "N63": [1.46, -1.44, -0.58], "Ga60": [0.38, 1.66, -2.5], "Ga118": [-1.81, -0.49, 2.4], "Ga48": [1.32, -1.32, -2.44], "Ga58": [-1.86, -0.61, -2.39], "N44": [-0.09, -0.11, -3.11], "Ga86": [-2.25, -2.24, -0.15], "Al81": [3.09, -0.82, -0.07], "Ga82": [2.27, 2.25, 0.11], "Al88": [0.89, -3.07, -0.05], "Ga108": [1.5, -1.4, 2.46], "Ga87": [-3.16, 0.71, -0.09], "Ga90": [-0.98, 3.11, 0.09], "Ga120": [0.52, 2.01, 2.7], "N101": [-2.25, -2.27, 1.81], "N96": [3.14, -0.75, 1.84], "N70": [-0.87, -3.56, -0.64], "N103": [0.89, -3.1, 1.87], "N74": [-2.69, 2.53, -0.6], "N102": [-3.15, 0.77, 1.86], "N42": [-3.18, 0.7, -3.03], "N41": [-2.32, -2.38, -3.15], "N123": [1.35, -1.19, 4.34], "N68": [-4.01, -2.86, -0.68], "N71": [-4.95, 0.23, -0.64]}}, "change of HSE06's formation energy in a cell of twice the area, eV": 0.03, "higher_forms_without_the_electronic_search": {"r²SCAN": [{"eV_higher": 0.46, "net_spin_moment_mu_B": 0, "new_bonds_angstrom": {"N73–N104": 1.19}, "broken_bonds_angstrom": {"N73–Ga87": 2.36, "N104–Ga108": 3.3, "N104–Ga118": 2.79, "N104–Ga120": 3.55}}, {"eV_higher": 0.65, "net_spin_moment_mu_B": 0}, {"eV_higher": 0.67, "net_spin_moment_mu_B": 2, "new_bonds_angstrom": {"N73–N104": 1.44, "N75–N104": 1.46}, "broken_bonds_angstrom": {"N104–Ga108": 3.54, "N104–Ga118": 2.93, "N104–Ga120": 3.31}}]}}, {"charge": "0", "formation_energy_eV": {"HSE06": 7.77, "HISS": 7.9, "r²SCAN": 7.38}, "in_HSE06": {"net_spin_moment_mu_B": 3, "atoms": [{"atom": "N75", "bonds_angstrom": {"Ga90": 1.926, "Ga82": 1.938, "Ga60": 1.94}, "bond_angles_degrees": [114.7, 116.0, 116.1], "iao_charge": -0.59, "iao_charge_in_the_clean_stack": -0.85}, {"atom": "N104", "bonds_angstrom": {"Ga108": 1.935, "Ga118": 1.937, "Ga120": 1.959}, "bond_angles_degrees": [115.8, 116.0, 117.3], "iao_charge": -0.59, "iao_charge_in_the_clean_stack": -0.85}, {"atom": "N73", "bonds_angstrom": {"Ga58": 1.922, "Ga86": 1.928, "Ga87": 1.937}, "bond_angles_degrees": [112.3, 114.0, 118.4], "iao_charge": -0.6, "iao_charge_in_the_clean_stack": -0.86}, {"atom": "N63", "bonds_angstrom": {"Al88": 1.839, "Al81": 1.844, "Ga48": 1.884}, "bond_angles_degrees": [108.6, 111.7, 118.0], "iao_charge": -0.97, "iao_charge_in_the_clean_stack": -0.96}], "distances_across_the_defect_angstrom": {"N104–N63": 3.43, "N75–N104": 3.5, "N75–N63": 3.52, "N73–N63": 3.53, "N104–N73": 3.53, "N75–N73": 3.56}, "largest_move_of_a_host_atom_angstrom": {"within 5 Å": 0.25, "beyond": 0.03}, "hirshfeld_spins": {"N75": 0.73, "N104": 0.72, "N73": 0.72, "N63": 0.2}, "hyperfine_couplings_MHz": [{"atom": "N75", "isotope": "N-14", "isotropic": 12.2, "principal_values": [-0.4, -0.4, 37.4]}, {"atom": "N73", "isotope": "N-14", "isotropic": 12.4, "principal_values": [-0.1, -0.1, 37.4]}, {"atom": "N104", "isotope": "N-14", "isotropic": 11.8, "principal_values": [-0.8, -0.6, 36.9]}, {"atom": "N63", "isotope": "N-14", "isotropic": 7.2, "principal_values": [3.5, 3.5, 14.5]}], "localised_orbitals": [{"eV": 1.81, "spin": "down", "filling": 0.0, "share_on_the_near_atoms": 0.82, "largest_shares": {"N73": 0.23, "N63": 0.18, "N75": 0.18, "N104": 0.14}}, {"eV": 2.24, "spin": "down", "filling": 0.0, "share_on_the_near_atoms": 0.83, "largest_shares": {"N73": 0.42, "N75": 0.23, "N104": 0.08}}, {"eV": 2.39, "spin": "down", "filling": 0.0, "share_on_the_near_atoms": 0.81, "largest_shares": {"N104": 0.44, "N75": 0.27}}], "included_correction_for_periodic_images_eV": 0.0, "near_atoms_angstrom": {"N63": [1.42, -1.41, -0.6], "N75": [0.47, 1.98, -0.71], "N104": [-0.01, 0.04, 2.16], "N73": [-2.01, -0.58, -0.69], "Ga48": [1.33, -1.27, -2.48], "Ga108": [1.36, -1.3, 2.45], "Ga118": [-1.84, -0.53, 2.46], "Ga82": [2.23, 2.25, 0.04], "Al81": [3.07, -0.79, -0.05], "Ga58": [-1.77, -0.53, -2.59], "Al88": [0.88, -3.06, -0.01], "Ga90": [-0.94, 3.06, 0.04], "Ga60": [0.43, 1.76, -2.64], "N44": [-0.01, -0.04, -3.24], "Ga86": [-2.23, -2.37, -0.02], "Ga87": [-3.18, 0.81, -0.01], "Ga120": [0.46, 1.87, 2.69]}}, "change of HSE06's formation energy in a cell of twice the area, eV": -0.01, "higher_forms_without_the_electronic_search": {"HSE06": [{"eV_higher": 0.07, "net_spin_moment_mu_B": 1}], "r²SCAN": [{"eV_higher": 0.14, "net_spin_moment_mu_B": 1}, {"eV_higher": 1.17, "net_spin_moment_mu_B": 1, "new_bonds_angstrom": {"Ga58–Ga86": 2.75, "N73–N75": 1.45, "N73–N104": 1.45}, "broken_bonds_angstrom": {"Ga58–N73": 3.31, "N73–Ga86": 3.42, "N73–Ga87": 2.87}}]}}, {"charge": "−1", "formation_energy_eV": {"HSE06": 9.27, "HISS": 9.85, "r²SCAN": 8.43}, "in_HSE06": {"net_spin_moment_mu_B": 2, "atoms": [{"atom": "N75", "bonds_angstrom": {"Ga90": 1.922, "Ga82": 1.934, "Ga60": 1.938}, "bond_angles_degrees": [114.8, 116.2, 117.3], "iao_charge": -0.57, "iao_charge_in_the_clean_stack": -0.85}, {"atom": "N104", "bonds_angstrom": {"Ga108": 1.932, "Ga118": 1.933, "Ga120": 1.949}, "bond_angles_degrees": [116.6, 116.8, 117.9], "iao_charge": -0.58, "iao_charge_in_the_clean_stack": -0.85}, {"atom": "N73", "bonds_angstrom": {"Ga58": 1.865, "Ga87": 1.865, "Ga86": 1.869}, "bond_angles_degrees": [107.9, 110.3, 115.7], "iao_charge": -0.9, "iao_charge_in_the_clean_stack": -0.86}, {"atom": "N63", "bonds_angstrom": {"Al81": 1.814, "Al88": 1.815, "Ga48": 1.865}, "bond_angles_degrees": [109.3, 111.5, 119.9], "iao_charge": -1.04, "iao_charge_in_the_clean_stack": -0.96}], "distances_across_the_defect_angstrom": {"N104–N73": 3.41, "N75–N73": 3.46, "N104–N63": 3.47, "N73–N63": 3.48, "N75–N104": 3.52, "N75–N63": 3.58}, "largest_move_of_a_host_atom_angstrom": {"within 5 Å": 0.24, "beyond": 0.03}, "hirshfeld_spins": {"N75": 0.75, "N104": 0.74}, "hyperfine_couplings_MHz": [{"atom": "N75", "isotope": "N-14", "isotropic": 18.8, "principal_values": [-0.7, -0.5, 57.7]}, {"atom": "N104", "isotope": "N-14", "isotropic": 18.2, "principal_values": [-1.3, -1.1, 56.9]}, {"atom": "N73", "isotope": "N-14", "isotropic": 4.4, "principal_values": [2.8, 3.0, 7.3]}, {"atom": "N133", "isotope": "N-14", "isotropic": 3.9, "principal_values": [2.5, 2.5, 6.8]}], "localised_orbitals": [{"eV": 0.59, "spin": "up", "filling": 1.0, "share_on_the_near_atoms": 0.59, "largest_shares": {"N63": 0.25, "N73": 0.24, "N1": 0.04}}, {"eV": 0.6, "spin": "down", "filling": 1.0, "share_on_the_near_atoms": 0.6, "largest_shares": {"N63": 0.25, "N73": 0.21}}, {"eV": 1.01, "spin": "up", "filling": 1.0, "share_on_the_near_atoms": 0.75, "largest_shares": {"N63": 0.34, "N73": 0.3}}, {"eV": 1.22, "spin": "down", "filling": 1.0, "share_on_the_near_atoms": 0.79, "largest_shares": {"N73": 0.34, "N63": 0.33}}, {"eV": 2.46, "spin": "down", "filling": 0.0, "share_on_the_near_atoms": 0.81, "largest_shares": {"N75": 0.34, "N104": 0.3}}, {"eV": 2.83, "spin": "down", "filling": 0.0, "share_on_the_near_atoms": 0.81, "largest_shares": {"N104": 0.37, "N75": 0.35}}], "included_correction_for_periodic_images_eV": 0.12, "near_atoms_angstrom": {"N73": [-1.89, -0.53, -0.6], "N63": [1.47, -1.43, -0.59], "N75": [0.47, 2.0, -0.71], "N104": [-0.01, 0.05, 2.18], "Ga48": [1.33, -1.27, -2.45], "Ga108": [1.36, -1.3, 2.43], "Ga58": [-1.77, -0.53, -2.47], "Ga118": [-1.84, -0.52, 2.43], "Ga82": [2.23, 2.24, 0.04], "Ga86": [-2.21, -2.28, -0.05], "Al88": [0.89, -3.06, -0.02], "Ga60": [0.43, 1.74, -2.63], "Al81": [3.08, -0.81, -0.05], "Ga90": [-0.96, 3.05, 0.04], "Ga87": [-3.13, 0.74, -0.04], "N44": [-0.01, -0.05, -3.22], "Ga120": [0.46, 1.87, 2.69]}}, "change of HSE06's formation energy in a cell of twice the area, eV": -0.03, "higher_forms_without_the_electronic_search": {"r²SCAN": [{"eV_higher": 0.68, "net_spin_moment_mu_B": 0}]}}, {"charge": "−2", "formation_energy_eV": {"HSE06": 11.31, "HISS": 12.39, "r²SCAN": 9.97}, "in_HSE06": {"net_spin_moment_mu_B": 1, "atoms": [{"atom": "N75", "bonds_angstrom": {"Ga90": 1.921, "Ga60": 1.932, "Ga82": 1.933}, "bond_angles_degrees": [115.6, 116.9, 117.0], "iao_charge": -0.57, "iao_charge_in_the_clean_stack": -0.85}, {"atom": "N104", "bonds_angstrom": {"Ga120": 1.851, "Ga108": 1.863, "Ga118": 1.867}, "bond_angles_degrees": [114.2, 116.5, 117.4], "iao_charge": -0.9, "iao_charge_in_the_clean_stack": -0.85}, {"atom": "N73", "bonds_angstrom": {"Ga58": 1.844, "Ga87": 1.858, "Ga86": 1.858}, "bond_angles_degrees": [110.0, 112.3, 115.7], "iao_charge": -0.91, "iao_charge_in_the_clean_stack": -0.86}, {"atom": "N63", "bonds_angstrom": {"Al88": 1.807, "Al81": 1.808, "Ga48": 1.846}, "bond_angles_degrees": [111.0, 113.2, 119.8], "iao_charge": -1.05, "iao_charge_in_the_clean_stack": -0.96}], "distances_across_the_defect_angstrom": {"N104–N73": 3.44, "N75–N104": 3.46, "N104–N63": 3.49, "N75–N73": 3.5, "N73–N63": 3.54, "N75–N63": 3.62}, "largest_move_of_a_host_atom_angstrom": {"within 5 Å": 0.25, "beyond": 0.09}, "hirshfeld_spins": {"N75": 0.75}, "hyperfine_couplings_MHz": [{"atom": "N75", "isotope": "N-14", "isotropic": 38.8, "principal_values": [-0.4, -0.2, 117.0]}, {"atom": "Ga90", "isotope": "Ga-69", "isotropic": -107.4, "principal_values": [-109.0, -108.2, -104.9]}, {"atom": "Ga60", "isotope": "Ga-69", "isotropic": -103.1, "principal_values": [-108.9, -104.9, -95.4]}, {"atom": "N61", "isotope": "N-14", "isotropic": 5.6, "principal_values": [3.6, 3.6, 9.6]}], "localised_orbitals": [{"eV": 1.5, "spin": "up", "filling": 1.0, "share_on_the_near_atoms": 0.79, "largest_shares": {"N63": 0.35, "N73": 0.28, "N104": 0.05}}, {"eV": 1.55, "spin": "down", "filling": 1.0, "share_on_the_near_atoms": 0.8, "largest_shares": {"N63": 0.35, "N73": 0.3}}, {"eV": 1.58, "spin": "up", "filling": 1.0, "share_on_the_near_atoms": 0.76, "largest_shares": {"N104": 0.45, "N73": 0.15, "N63": 0.07}}, {"eV": 1.67, "spin": "down", "filling": 1.0, "share_on_the_near_atoms": 0.76, "largest_shares": {"N104": 0.47, "N73": 0.14}}, {"eV": 3.0, "spin": "down", "filling": 0.0, "share_on_the_near_atoms": 0.83, "largest_shares": {"N75": 0.68}}], "included_correction_for_periodic_images_eV": 0.43, "near_atoms_angstrom": {"N73": [-1.93, -0.54, -0.64], "N104": [0.01, 0.08, 2.13], "N63": [1.49, -1.46, -0.63], "N75": [0.47, 2.01, -0.71], "Ga108": [1.3, -1.23, 2.42], "Ga118": [-1.74, -0.49, 2.43], "Ga48": [1.33, -1.28, -2.46], "Ga58": [-1.78, -0.54, -2.48], "Ga82": [2.23, 2.23, 0.06], "Ga86": [-2.21, -2.28, -0.04], "Ga60": [0.43, 1.74, -2.63], "Al88": [0.89, -3.05, -0.02], "Al81": [3.08, -0.82, -0.05], "Ga90": [-0.95, 3.04, 0.05], "Ga87": [-3.12, 0.73, -0.03], "Ga120": [0.44, 1.81, 2.65], "N44": [-0.01, -0.05, -3.23]}}, "change of HSE06's formation energy in a cell of twice the area, eV": 0.02}, {"charge": "−3", "formation_energy_eV": {"HSE06": 13.73, "HISS": 15.32, "r²SCAN": 11.9}, "in_HSE06": {"net_spin_moment_mu_B": 0, "atoms": [{"atom": "N75", "bonds_angstrom": {"Ga90": 1.843, "Ga60": 1.845, "Ga82": 1.852}, "bond_angles_degrees": [113.8, 115.2, 115.6], "iao_charge": -0.91, "iao_charge_in_the_clean_stack": -0.85}, {"atom": "N104", "bonds_angstrom": {"Ga120": 1.843, "Ga108": 1.852, "Ga118": 1.857}, "bond_angles_degrees": [116.8, 118.5, 119.5], "iao_charge": -0.91, "iao_charge_in_the_clean_stack": -0.85}, {"atom": "N73", "bonds_angstrom": {"Ga58": 1.84, "Ga86": 1.845, "Ga87": 1.852}, "bond_angles_degrees": [111.0, 112.2, 117.4], "iao_charge": -0.92, "iao_charge_in_the_clean_stack": -0.86}, {"atom": "N63", "bonds_angstrom": {"Al88": 1.798, "Al81": 1.805, "Ga48": 1.844}, "bond_angles_degrees": [110.7, 113.9, 121.2], "iao_charge": -1.06, "iao_charge_in_the_clean_stack": -0.96}], "distances_across_the_defect_angstrom": {"N75–N73": 3.47, "N75–N104": 3.53, "N104–N73": 3.54, "N73–N63": 3.57, "N75–N63": 3.58, "N104–N63": 3.59}, "largest_move_of_a_host_atom_angstrom": {"within 5 Å": 0.31, "beyond": 0.15}, "localised_orbitals": [{"eV": 1.22, "spin": "both", "filling": 1.0, "share_on_the_near_atoms": 0.67, "largest_shares": {"N63": 0.18, "N73": 0.15, "N75": 0.12, "N104": 0.12}}, {"eV": 1.89, "spin": "both", "filling": 1.0, "share_on_the_near_atoms": 0.8, "largest_shares": {"N63": 0.34, "N73": 0.19, "N75": 0.09, "N104": 0.08}}, {"eV": 1.97, "spin": "both", "filling": 1.0, "share_on_the_near_atoms": 0.76, "largest_shares": {"N104": 0.32, "N73": 0.26, "N63": 0.09}}, {"eV": 2.04, "spin": "both", "filling": 1.0, "share_on_the_near_atoms": 0.77, "largest_shares": {"N75": 0.44, "N104": 0.12}}], "included_correction_for_periodic_images_eV": 0.97, "near_atoms_angstrom": {"N75": [0.46, 1.94, -0.7], "N73": [-1.95, -0.56, -0.64], "N63": [1.5, -1.48, -0.62], "N104": [0.0, 0.06, 2.25], "Ga108": [1.31, -1.24, 2.43], "Ga118": [-1.76, -0.5, 2.43], "Ga48": [1.33, -1.26, -2.45], "Ga58": [-1.76, -0.52, -2.47], "Ga82": [2.15, 2.23, 0.01], "Ga60": [0.44, 1.76, -2.53], "Ga90": [-0.88, 3.0, 0.0], "Al81": [3.07, -0.8, -0.05], "Ga86": [-2.21, -2.28, -0.03], "Al88": [0.89, -3.06, -0.02], "Ga87": [-3.11, 0.75, -0.03], "Ga120": [0.45, 1.81, 2.61], "N44": [0.0, -0.04, -3.23]}}, "change of HSE06's formation energy in a cell of twice the area, eV": 0.04}], "charges_tried_and_not_held": {"r²SCAN": {"+4": "a hole lay in the stack's own filled states, wholly or in part"}}, "agreement_of_the_functionals": {"formation_energies_of_one_sign": "8 of 8"}, "run_times": ["r²SCAN relaxation in our DFT code, 51 runs (291 to 292 atoms): 58 to 2,137 s each on 16 vCPUs (AMD EPYC, AMD EPYC 9755, AMD EPYC 9R45, Intel Xeon, Intel Xeon 6975P-C).", "search of the defect's forms with the learned potential PET-MAD, 2 runs (291 atoms): 406 to 514 s each on 16 vCPUs (AMD EPYC, Intel Xeon).", "r²SCAN single point with a search for lower states in our DFT code, 8 runs (291 to 292 atoms): 137 to 2,494 s each on 16 vCPUs (AMD EPYC, Intel Xeon).", "r²SCAN rough single points on the proposed forms in our DFT code, 8 runs (291 atoms): 99 to 393 s each on 16 vCPUs (AMD EPYC, Intel Xeon, Intel Xeon 6975P-C).", "relaxations with a learned potential, and not DFT, 14 runs (291 atoms): 6 to 18 s each on one shared H100.", "HSE06 relaxation in our DFT code, 5 runs (291 to 292 atoms): 342 to 1,358 s each on 16 vCPUs (AMD EPYC, AMD EPYC 9755).", "HSE06 single point with a search for lower states in our DFT code (292 atoms): 37 s on one H200.", "HSE06 relaxation in our DFT code, 7 runs (291 atoms): 500 to 1,265 s each on 32 vCPUs (AMD EPYC, Intel Xeon).", "HSE06 single point with a search for lower states in our DFT code, 18 runs (291 atoms): 593 to 5,583 s each on 32 vCPUs (AMD EPYC, AMD EPYC 9755, Intel Xeon).", "HISS single point with a search for lower states in our DFT code, 4 runs (291 atoms): 1,149 to 2,373 s each on 32 vCPUs (AMD EPYC, Intel Xeon).", "HISS single point with a search for lower states in our DFT code (292 atoms): 59 s on one H200.", "HISS single point with a search for lower states in our DFT code, 4 runs (291 atoms): 50 to 87 s each on one H100.", "TASK single point with a search for lower states in our DFT code, 9 runs (291 to 292 atoms): 134 to 1,000 s each on 16 vCPUs (AMD EPYC, AMD EPYC 9755, Intel Xeon, Intel Xeon 6975P-C).", "HSE06 single point with a search for lower states in our DFT code, 2 runs (291 atoms): 39 to 48 s each on one H100.", "HSE06 relaxation in our DFT code (584 atoms): 32 s on one H200.", "HSE06 relaxation in our DFT code, 8 runs (583 atoms): 42 to 108 s each on one H100."]}